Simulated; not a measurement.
{"series": "Ions by the loss of Cp from MoCpFₙ, in the gas", "what_changes": "the number of F ligands, n", "about": "These values are gathered from the members' own records, and the series may have further members that aren't given here. A pair of members is compared in the methods that have both. The methods disagree on it if two put it in opposite orders, each by more than any stated margin, and it's otherwise too close to tell if one is within that margin. Signs are counted likewise. A percentage is null where the mean size is within the margin. Agreement between methods doesn't show that they're right.", "quantities": [{"quantity": "the threshold at 0 K of dissociative attachment, with the electron on what is lost, in eV", "methods_and_checks": ["A threshold is the least energy that an electron has to bring for the parts at rest, with no barrier or resonance calculated, and a negative one means that the step gives out energy. Single points in PySCF, in a triple-zeta basis with diffuse functions (quadruple zeta for CCSD(T)), on ωB97X-D3(BJ) structures, with a shared spin–orbit shift and, unless the value is vertical, zero-point energy. A member may never have been made. Each ion has the lowest form that any start reached. Other isomers weren't searched for, and may lie lower. Thresholds of attachment aren't checked against measurements."], "members": [{"member": "e⁻ + MoCp → Mo + Cp⁻", "ωB97M-V": 0.59, "PBE0-D3(BJ)": 0.47, "r²SCAN-D4": 0.41, "B2GP-PLYP-D3(BJ)": 0.65, "CCSD(T)": 0.54}, {"member": "e⁻ + MoCpF → MoF + Cp⁻", "ωB97M-V": 2.23, "PBE0-D3(BJ)": 2.18, "r²SCAN-D4": 2.06, "B2GP-PLYP-D3(BJ)": 2.44, "CCSD(T)": 2.36}, {"member": "e⁻ + MoCpF2 → MoF2 + Cp⁻", "note": "The methods disagree on the spin of MoCpF2: the doublet is lower in ωB97M-V, by up to 0.04 eV. The relaxed MoCpF2 is taken as the quartet in every method. ", "ωB97M-V": 1.79, "PBE0-D3(BJ)": 1.8, "r²SCAN-D4": 1.76, "B2GP-PLYP-D3(BJ)": 1.86, "CCSD(T)": 1.86}], "agreement": {"margin": 0.05, "all methods": {"on_each_member's_sign": {"agree": 3, "disagree": 0}, "on_each_pair's_order": {"agree": 3, "disagree": 0}}, "PBE0-D3(BJ) against ωB97M-V": {"on_each_member's_sign": {"agree": 3, "disagree": 0}, "on_each_pair's_order": {"agree": 3, "disagree": 0}, "mean_difference": -0.0533, "mean_absolute_difference_as_percent_of_the_mean_size": 3.9, "mean_absolute_difference_in_changes_between_members_as_percent_of_their_mean_size": 7.9}, "r²SCAN-D4 against ωB97M-V": {"on_each_member's_sign": {"agree": 3, "disagree": 0}, "on_each_pair's_order": {"agree": 3, "disagree": 0}, "mean_difference": -0.127, "mean_absolute_difference_as_percent_of_the_mean_size": 8.2, "mean_absolute_difference_in_changes_between_members_as_percent_of_their_mean_size": 9.1}, "B2GP-PLYP-D3(BJ) against ωB97M-V": {"on_each_member's_sign": {"agree": 3, "disagree": 0}, "on_each_pair's_order": {"agree": 3, "disagree": 0}, "mean_difference": 0.113, "mean_absolute_difference_as_percent_of_the_mean_size": 7.4, "mean_absolute_difference_in_changes_between_members_as_percent_of_their_mean_size": 9.1}, "CCSD(T) against ωB97M-V": {"on_each_member's_sign": {"agree": 3, "disagree": 0}, "on_each_pair's_order": {"agree": 3, "disagree": 0}, "mean_difference": 0.05, "mean_absolute_difference_as_percent_of_the_mean_size": 5.4, "mean_absolute_difference_in_changes_between_members_as_percent_of_their_mean_size": 11.0}}}, {"quantity": "the threshold at 0 K of dissociative ionisation, in eV", "methods_and_checks": ["A threshold is the least energy that an electron has to bring for the parts at rest, with no barrier or resonance calculated, and a negative one means that the step gives out energy. Single points in PySCF, in a triple-zeta basis with diffuse functions (quadruple zeta for CCSD(T)), on ωB97X-D3(BJ) structures, with a shared spin–orbit shift and, unless the value is vertical, zero-point energy. A member may never have been made. Each ion has the lowest form that any start reached. Other isomers weren't searched for, and may lie lower. The check that follows covers only the members that are marked as within it. On 16 measured thresholds of dissociative ionisation (of halomethanes, three hydrides and three carbonyls), ωB97M-V is off by a mean of 0.25 eV (2.1%), which passes the limit of 3% that was set beforehand, as do its trends."], "members": [{"member": "e⁻ + MoCp → Mo⁺ + Cp + 2 e⁻", "ωB97M-V": 9.29, "PBE0-D3(BJ)": 9.4, "r²SCAN-D4": 9.57, "B2GP-PLYP-D3(BJ)": 9.45, "CCSD(T)": 9.44}, {"member": "e⁻ + MoCpF → MoF⁺ + Cp + 2 e⁻", "note": "CCSD(T) is unsure, since its triples move it by 0.61 eV for this value.", "ωB97M-V": 11.88, "PBE0-D3(BJ)": 11.96, "r²SCAN-D4": 12.01, "B2GP-PLYP-D3(BJ)": 12.18, "CCSD(T)": 12.18}, {"member": "e⁻ + MoCpF2 → MoF2⁺ + Cp + 2 e⁻", "note": "The methods disagree on the spin of MoCpF2: the doublet is lower in ωB97M-V, by up to 0.04 eV. The relaxed MoCpF2 is taken as the quartet in every method. ", "ωB97M-V": 12.24, "PBE0-D3(BJ)": 12.31, "r²SCAN-D4": 12.34, "B2GP-PLYP-D3(BJ)": 12.45, "CCSD(T)": 12.51}], "agreement": {"margin": 0.05, "all methods": {"on_each_member's_sign": {"agree": 3, "disagree": 0}, "on_each_pair's_order": {"agree": 3, "disagree": 0}}, "PBE0-D3(BJ) against ωB97M-V": {"on_each_member's_sign": {"agree": 3, "disagree": 0}, "on_each_pair's_order": {"agree": 3, "disagree": 0}, "mean_difference": 0.0867, "mean_absolute_difference_as_percent_of_the_mean_size": 0.8, "mean_absolute_difference_in_changes_between_members_as_percent_of_their_mean_size": 1.4}, "r²SCAN-D4 against ωB97M-V": {"on_each_member's_sign": {"agree": 3, "disagree": 0}, "on_each_pair's_order": {"agree": 3, "disagree": 0}, "mean_difference": 0.17, "mean_absolute_difference_as_percent_of_the_mean_size": 1.5, "mean_absolute_difference_in_changes_between_members_as_percent_of_their_mean_size": 6.1}, "B2GP-PLYP-D3(BJ) against ωB97M-V": {"on_each_member's_sign": {"agree": 3, "disagree": 0}, "on_each_pair's_order": {"agree": 3, "disagree": 0}, "mean_difference": 0.223, "mean_absolute_difference_as_percent_of_the_mean_size": 2.0, "mean_absolute_difference_in_changes_between_members_as_percent_of_their_mean_size": 4.7}, "CCSD(T) against ωB97M-V": {"on_each_member's_sign": {"agree": 3, "disagree": 0}, "on_each_pair's_order": {"agree": 3, "disagree": 0}, "mean_difference": 0.24, "mean_absolute_difference_as_percent_of_the_mean_size": 2.2, "mean_absolute_difference_in_changes_between_members_as_percent_of_their_mean_size": 5.1}}}, {"quantity": "the threshold at 0 K of dissociative attachment, with the electron on what remains, in eV", "methods_and_checks": ["A threshold is the least energy that an electron has to bring for the parts at rest, with no barrier or resonance calculated, and a negative one means that the step gives out energy. Single points in PySCF, in a triple-zeta basis with diffuse functions (quadruple zeta for CCSD(T)), on ωB97X-D3(BJ) structures, with a shared spin–orbit shift and, unless the value is vertical, zero-point energy. A member may never have been made. Each ion has the lowest form that any start reached. Other isomers weren't searched for, and may lie lower. Thresholds of attachment aren't checked against measurements."], "members": [{"member": "e⁻ + MoCp → Mo⁻ + Cp", "ωB97M-V": 1.76, "PBE0-D3(BJ)": 1.86, "r²SCAN-D4": 1.77, "B2GP-PLYP-D3(BJ)": 1.92, "CCSD(T)": 1.66}, {"member": "e⁻ + MoCpF → MoF⁻ + Cp", "note": "The methods disagree on the spin of MoF⁻: the septet is lower in r²SCAN-D4, by up to 0.07 eV. The relaxed MoF⁻ is taken as the quintet in every method.", "ωB97M-V": 3.14, "PBE0-D3(BJ)": 3.27, "r²SCAN-D4": 3.13, "B2GP-PLYP-D3(BJ)": 3.49, "CCSD(T)": 3.23}, {"member": "e⁻ + MoCpF2 → MoF2⁻ + Cp", "note": "The methods disagree on the spin of MoCpF2: the doublet is lower in ωB97M-V, by up to 0.04 eV. The relaxed MoCpF2 is taken as the quartet in every method. Its own record has more doubts.", "ωB97M-V": 2.28, "PBE0-D3(BJ)": 2.15, "r²SCAN-D4": 2.12, "B2GP-PLYP-D3(BJ)": 2.33, "CCSD(T)": 2.24}], "agreement": {"margin": 0.05, "all methods": {"on_each_member's_sign": {"agree": 3, "disagree": 0}, "on_each_pair's_order": {"agree": 3, "disagree": 0}}, "PBE0-D3(BJ) against ωB97M-V": {"on_each_member's_sign": {"agree": 3, "disagree": 0}, "on_each_pair's_order": {"agree": 3, "disagree": 0}, "mean_difference": 0.0333, "mean_absolute_difference_as_percent_of_the_mean_size": 5.0, "mean_absolute_difference_in_changes_between_members_as_percent_of_their_mean_size": 18.8}, "r²SCAN-D4 against ωB97M-V": {"on_each_member's_sign": {"agree": 3, "disagree": 0}, "on_each_pair's_order": {"agree": 3, "disagree": 0}, "mean_difference": -0.0533, "mean_absolute_difference_as_percent_of_the_mean_size": 2.5, "mean_absolute_difference_in_changes_between_members_as_percent_of_their_mean_size": 12.3}, "B2GP-PLYP-D3(BJ) against ωB97M-V": {"on_each_member's_sign": {"agree": 3, "disagree": 0}, "on_each_pair's_order": {"agree": 3, "disagree": 0}, "mean_difference": 0.187, "mean_absolute_difference_as_percent_of_the_mean_size": 7.8, "mean_absolute_difference_in_changes_between_members_as_percent_of_their_mean_size": 21.7}, "CCSD(T) against ωB97M-V": {"on_each_member's_sign": {"agree": 3, "disagree": 0}, "on_each_pair's_order": {"agree": 3, "disagree": 0}, "mean_difference": -0.0167, "mean_absolute_difference_as_percent_of_the_mean_size": 3.2, "mean_absolute_difference_in_changes_between_members_as_percent_of_their_mean_size": 13.8}}}]}